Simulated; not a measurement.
{"formula": "GdCd", "space_group": "Pm-3m", "property": "relaxed structure and formation energy", "method": {"name": "r²SCAN", "program": "dft", "known_error": "On alloys and other crystals with few anions or none in our tests, it missed measured formation enthalpies by 0.05 eV per atom and volumes by 1.5% on average. Its competing phases and elements may have used one too. Put on one zero, their energies agreed within 0.13 meV per atom in nine of ten, but about one magnetic run in fifty ended in another state."}, "notes": ["A learned potential took the relaxation's first steps, and DFT finished it. No distortion of lower symmetry was looked for, except any that an order of spins or orbitals brings, so the crystal may be unstable against one.", "The hull is built from a list of measured and predicted phases of these elements, in the same method. Most of those were relaxed by a learned potential and then loosely by DFT, which in a few left the potential's cell as it was.", "The states at the Fermi level are averaged over about 0.1 eV.", "The formation energy is relative to ferromagnetic hcp Gd and hcp Cd.", "Our list of phases has no other structure of this formula, so none was compared.", "r²SCAN can choose the wrong magnetic order in a metal."], "structure": {"cell": {"a": 3.758}, "sites": [["Gd", "1a", 0, 0, 0], ["Cd", "1b", 0.5, 0.5, 0.5]], "relaxed_in": "r²SCAN", "before_relaxation": {"source": "a calculated one from the Materials Project", "space_group": "Pm-3m", "cell": {"a": 3.76}, "sites": [["Gd", "1a", 0, 0, 0], ["Cd", "1b", 0.5, 0.5, 0.5]]}}, "values": {"formation_energy_eV_per_atom": -0.36, "energy_above_hull_meV_per_atom": 0, "cohesive_energy_eV_per_atom": 2.91, "band_gap_eV": 0.0, "states_at_fermi_level_per_eV_per_atom": 0.57, "unenhanced_sommerfeld_coefficient_mJ_per_K2_per_mol_of_atoms": 1.35, "density_g_per_cm3": 8.44, "volume_Å3_per_atom": 26.53, "magnetic_order": "ferromagnetic", "kind_of_order_is_decided_in_this_method": true, "net_moment_μB_per_formula_unit": 7.86, "dimensions_of_bonding": 3, "is_polar": false, "nearest_neighbours_Å": {"Gd–Cd": 3.25}, "neighbours": {"Gd": "8 Cd at 3.25 Å and 6 Gd at 3.76 Å", "Cd": "8 Gd at 3.25 Å and 6 Cd at 3.76 Å"}, "lowest_mixture_of_other_formulas": [{"formula": "Gd4Cd3", "space_group": "I4/mmm", "share_of_atoms": 0.7, "formation_energy_eV_per_atom": -0.324, "structure_is_by_analogy": true}, {"formula": "GdCd2", "space_group": "P6/mmm", "share_of_atoms": 0.3, "formation_energy_eV_per_atom": -0.369, "structure_is_from": "the Materials Project"}], "energy_above_that_mixture_meV_per_atom": -22}, "measured": ["The measured magnetic order is ferromagnetic, by magnetisation measurements (Sekizawa and Yasukochi, Journal of the Physical Society of Japan, 1966).", "The measured Curie temperature is 262 K, by magnetisation measurements (Sekizawa and Yasukochi, Journal of the Physical Society of Japan, 1966).", "The measured melting point is 1420 K, by differential thermal analysis (Reichmann and Ipser, Journal of Alloys and Compounds, 2014).", "A real order can be non-collinear, or repeat over a longer distance than any of the few arrangements that are calculated."], "notes_on_the_results": {"notes": ["The relaxed crystal is itself among the listed phases, one from the Materials Project, and the Materials Project or the COD lists a sample in its space group."]}, "run_times": {"relaxation_and_ground_state": ["r²SCAN single point, 8 runs (spin-polarised): from 4 s (2 atoms, 1,458 k-points, light settings) to 57 s (8 atoms, 1,728 k-points) on 4 vCPUs, summing to 2.4 min.", "r²SCAN relaxation, 5 runs (spin-polarised): from 6 s (2 atoms, 13×13×13 k-mesh, 4 steps) to 35 s (4 atoms, 1,960 k-points, 5 steps) on 4 vCPUs, summing to 98 s.", "r²SCAN relaxation (8 atoms, 196 k-points, spin-polarised, 5 steps): 11 s on 16 vCPUs (Intel Xeon 6975P-C).", "r²SCAN relaxation (8 atoms, 1,728 k-points, spin-polarised, 4 steps): 5 s on one H100 GPU.", "r²SCAN single point with band energies (2 atoms, 6,912 k-points, bands at 146 k-points, spin-polarised): 18 s on 4 vCPUs (Intel Xeon 6975P-C).", "Together these used 20 vCPU-minutes and 5 s of an H100."]}}